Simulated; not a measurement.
{"formula": "U2NpO6", "space_group": "P-3m1", "property": "magnetic ground state among collinear orders", "method": {"name": "r²SCAN+U (U = 1 eV on uranium)", "program": "dft", "known_error": "On oxides and halides of Ce and uranium we have tested it on only two measured magnets, which are too few to give its error."}, "notes": ["The moments are spins alone, and a site's is that within a sphere whose radius is about 0.4 of its atom's shortest bond.", "The values with spin–orbit coupling rest on a further run, with no atom moved and the spins started along c. All the others leave it out. A small change in an actinide's spin doesn't show that the coupling matters little.", "A partly filled 5f shell has several states in r²SCAN, and a calculation can end in one that is up to 0.1 eV per atom above the lowest, with another gap and another ranking of the magnetic orders.", "The moments on uranium and neptunium are the spins alone, without the orbital moment, which opposes the spin and is usually as large or larger. The real moments on uranium and neptunium, and their order, may be quite different, or they may vanish.", "r²SCAN puts the filled 5f levels of neptunium too high and the empty ones too low, so the real gap may be much wider than r²SCAN's, as it was by 1.5 to 2 eV in our tests of three dioxides."], "caution": "Some of these results are doubtful; see the notes after them.", "structure": {"cell": {"a": 3.847, "c": 9.539}, "sites": [["U", "2d", "1/3", "2/3", 0.3317], ["Np", "1a", 0, 0, 0], ["O", "2c", 0, 0, 0.2482], ["O", "2d", "1/3", "2/3", 0.0822], ["O", "2d", "1/3", "2/3", 0.5847]], "relaxed_in": "r²SCAN+U (U = 1 eV on uranium)", "starting_structure": "a calculated one from the Alexandria database"}, "values": {"magnetic_order": "ferromagnetic", "kind_of_order_is_decided_in_this_method": false, "net_moment_μB_per_formula_unit": 7.0, "magnetisation_T": 0.67, "site_moments_μB": {"U": 1.7, "Np": 2.72}, "with_spin_orbit": {"sizes_of_spin_moments_μB": {"U": 1.59, "Np": 2.59}, "net_spin_moment_μB_per_formula_unit": 6.65}, "without_it_on_the_same_k_points": {"sizes_of_spin_moments_μB": {"U": 1.7, "Np": 2.72}, "net_spin_moment_μB_per_formula_unit": 7.0}, "list_of_orders": [{"order": "parallel spins", "energy_meV_per_magnetic_atom": 0}, {"order": "spins opposed in none of the U–U pairs at 3.83 Å, none of the Np–U pairs at 3.84 Å and 1/3 of the U–U pairs at 3.88 Å", "energy_meV_per_magnetic_atom": 0.3}, {"order": "spins opposed in none of the U–U pairs at 3.83 Å, half of the Np–U pairs at 3.84 Å and 1/3 of the U–U pairs at 3.88 Å", "energy_meV_per_magnetic_atom": 4.0}, {"order": "Np opposed to U (spins opposed in none of the U–U pairs at 3.83 Å, all of the Np–U pairs at 3.84 Å and none of the U–U pairs at 3.88 Å)", "energy_meV_per_magnetic_atom": 7.6}, {"order": "spins opposed in all of the U–U pairs at 3.83 Å, all of the Np–U pairs at 3.84 Å and none of the U–U pairs at 3.88 Å", "energy_meV_per_magnetic_atom": 8.5}]}, "ground_state": {"method": "r²SCAN+U", "program": "dft", "energy_above_hull_meV_per_atom": 11}, "notes_on_the_results": {"notes": ["By their coarse meshes of k-points, the list's energies can be several meV off.", "The magnetic order is undecided, since the lowest states are too close to rank with confidence. One of them has opposed spins and no net moment, and the values are for another.", "This is the lowest state found from 13 collinear starts. The list's distances and energies, per U or Np atom, are from rougher runs with fewer k-points, on the structure relaxed from parallel spins. With the two compared states relaxed and with the full k-points, the best other state lies 0.3 meV per U or Np atom higher. The gap depends on the order: in r²SCAN+U and on the same k-points, another state, with opposed spins and no net moment, has a gap that is 0.17 eV wider. The list leaves out further states, from +4.6 up.", "An order of the f orbitals strains the crystal by up to 1.1% and shifts atoms by up to 0.03 Å, which is averaged out in the structure that is given. Before that averaging, U has 8 O at 2.33 to 2.41 Å; Np has 8 O (2 at 2.34, 2 at 2.36 and 4 at 2.37 Å).", "The electrons with a U may settle in several states, and this is the lowest that a search found in this cell. The orbitals with a U have less symmetry than the starting structure, and the atoms were free to follow. An order of f orbitals can distort a crystal far more here than it really does."]}}